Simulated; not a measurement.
{"step": "Cu(P(CH3)3)(Cp)* → Cu(cyclo[CCHCHCHCH])(P(CH3)3)* + H*", "covered_by": "Al*, 29 in the cell, or 15.9 a nm²", "abbreviations": {"Cp": "cyclopentadienyl, C5H5"}, "face": "θ-CuAl₂(001)", "about": "Part of a network of reactions for the thermal atomic layer deposition of CuAl2 on itself. The slab was cut from the crystal at rev-vdW-DF2's lattice (a = 6.044, c = 4.870 Å), and is 7.1 Å thick, with its lowest 55% of atoms held and Al outermost. In rev-vdW-DF2 it had the lowest surface energy of 29 endings of 9 low-index faces that aren't polar, each in its smallest cell, at chemical potentials midway between those of the film's equilibria with its two neighbouring solids. In rev-vdW-DF2's tests of this slab with Cl, CO and an adatom, a finer k-mesh than the energies' moved an energy of adsorption by up to 0.07 eV (5.8%), a wider cell (where the site was the same) by 0.02 eV (1.8%), and more held layers by 0.10 eV (8.0%), where the percentages are of those energies' mean size. The film is taken to be this form of the crystal, though it may grow in another, or be amorphous.", "method": "Plane-wave PAW DFT in our DFT code. rev-vdW-DF2 made the structures and vibrations, from starts that learned potentials proposed, and r²SCAN+rVV10, optB88-vdW and RPBE are single points on those structures. optB88-vdW is close kin to rev-vdW-DF2, so their agreement shows little. RPBE has no dispersion, so it binds large fragments too weakly, to the slab and to each other. A star marks what is adsorbed. Energies are electronic, with no zero-point energy unless they say so. PET-MAD ran with D3 dispersion. The slab is Al80Cu30, with its lowest 60 atoms held, in a cell of 1.83 nm² by 30 Å, with a dipole correction. Its k-mesh is 2×2 shifted for structures and 3×3 for energies, which are extrapolated from a Gaussian smearing of 0.2 eV. Each energy had a search for lower electronic states. rev-vdW-DF2's also tested for a magnet, and the other methods have spin only where it found one. In a bond or a structure the slab's atoms are marked (s) and the layer's (l), and z is from the slab's highest atom under the layer alone. Atoms count as bonded within 1.22 times the sum of their covalent radii plus 0.1 Å, and hollows of different stacking aren't told apart. Wavenumbers are with the slab held still, so by the reduced mass the stretch of a bond to one of its atoms is too low, by up to about half where that atom is much the lighter. The layer is held still too, so the stretch of a heavy atom's bond to one of its light atoms can be several times too low. The layer serves as the surface. Its atoms stay near their places in the lowest arrangement found in which all touch the slab, and none of the slab's moves by over about 1.8 Å. Each energy is taken against that layer alone. Whatever the equation names is added to the whole layer. Whether such a layer would form, or last at a process's temperature, isn't tested here. Each reactant and product is at its lowest found, in a cell of its own with the whole layer. But Cu(P(CH3)3)(Cp)* was sought by landing the free molecule, so a lower form may lie behind a barrier. A path may pass through such a form, and the values still count from the given one.", "the_layer_alone_in_rev-vdW-DF2": {"copies_by_their_bonds": {"Al to 4 Al and 1 Cu": 9, "Al to 2 Al": 7, "Al to 1 Al": 7, "no bond to the slab": 3, "Al to 3 Al": 2, "Al to 3 Al and 1 Cu": 1}, "contacts_of_bonding_length_between_copies": {"Al–Al": 73}}, "search": "The learned potential PET-MAD began 18 scans and 40 guesses with the bonds half made, and refined the lowest. Another search began from a low pose of Cu(P(CH3)3)(Cp)* that DFT had relaxed, and DFT also tried pulling that apart. DFT tried only the lowest few paths, and a lower one may exist. Moves between sites are taken to be faster than the step.", "known_errors": ["Against 15 barriers of small molecules on Ru, Rh, Ir and NiAl, derived from measurements (three are those of functionals that match molecular beams, one of them RPBE), the mean absolute error was 0.41 eV (46% of the mean size) in rev-vdW-DF2, 0.50 (55%) in r²SCAN+rVV10, 0.35 (39%) in optB88-vdW and 0.16 (18%) in RPBE. On average rev-vdW-DF2 put the 7 from the gas 0.56 eV (77%) too low, the 5 splittings on the surface 0.29 eV (31%) too low and the 3 recombinations 0.28 eV (22%) too high. In rev-vdW-DF2, 29 differences between them of over 0.2 eV (0.87 on average) were 58% off, and 86% had the right sign. So rev-vdW-DF2 missed our pass mark (0.2 eV and 25%, with differences under 50% off and 85% right in sign). RPBE met it. Trends between faces are barely tested. No measured case had a halogen, a precursor or a large ligand, or was on Mo or a silicide.", "In all 26 whole reactions that were checked against tabulated enthalpies (of metal halides, carbonyls and RuO₄), all four methods put the way from the gaseous precursor to the film too far uphill, by a mean 1.6 to 1.9 eV a molecule (47% to 57% of the mean size). Their spread doesn't show this error, and how it's shared among the steps is unknown.", "That check is of clean faces. Among spectators only two values were checked, water's binding among O on Ru and CO's barrier to burning among O on Rh (with 0.44 of a layer, against the measured 0.5), and the mean absolute error was 0.18 eV (20% of the mean size) in rev-vdW-DF2, 0.33 (37%) in r²SCAN+rVV10, 0.18 (21%) in optB88-vdW and 0.27 (30%) in RPBE. These are too few for a pass.", "A lower arrangement may exist. A fragment that is no step's reactant has seldom had such a start.", "Of 161 random states and tops on covered faces, a search twice as long from another seed found one lower by over 0.1 eV for 29 (18%), by 1.12 eV at most, and only a higher one for 25. It found one for 1 of the 2 that had none.", "In 14 random cases with no spin in the narrower cells, VASP's r²SCAN+rVV10 gave the saddles' heights over their two ends within 0.008 eV of this program's on average (1.0% of their mean size), and 0.04 eV at worst."], "outcome": "The top is a saddle that was converged on DFT's forces, with a negative curvature along its mode. DFT relaxations from its two sides gave the structures before and after it. Those could stop at 0.05 eV/Å, so either may be a shelf and no true minimum.", "top_above_the_reactants_eV": {"covered": {"rev-vdW-DF2": 0.95, "r²SCAN+rVV10": 0.96, "optB88-vdW": 0.94, "RPBE": 0.91, "range": "0.05 eV, 5% of their mean size (0.02 eV without RPBE)"}, "clean": {"rev-vdW-DF2": 1.05, "r²SCAN+rVV10": 0.99, "optB88-vdW": 1.09, "RPBE": 0.98}}, "top_above_the_free_molecule_eV": {"covered": {"rev-vdW-DF2": -1.01, "r²SCAN+rVV10": -1.12, "optB88-vdW": -1.16, "RPBE": 0.35, "range": "1.51 eV, 166% of their mean size (0.15 eV without RPBE)", "signs": "differ, but only by RPBE's"}, "clean": {"rev-vdW-DF2": -0.72, "r²SCAN+rVV10": -0.79, "optB88-vdW": -0.85, "RPBE": 0.52}}, "rise_of_the_top_from_the_clean_face_eV": {"rev-vdW-DF2": -0.29, "r²SCAN+rVV10": -0.33, "optB88-vdW": -0.31, "RPBE": -0.17, "range": "0.16 eV, 58% of their mean size (0.04 eV without RPBE)", "signs": "agree"}, "rates": {"about": "By transition-state theory, at kT/h over the highest in free energy of the top and the two sides, with no tunnelling, diffusion or count of equivalent paths. Where two fragments meet, a constant is per site, and is to be multiplied by both coverages. The adsorbate's atoms vibrate harmonically on a rigid slab, with imaginary modes and those under 50 cm⁻¹ raised to that, which understates the entropy of what is loosely bound. They leave out the layer's own vibrations and the entropy of its arrangements. The products apart have no energy here, so no rise to them is counted.", "°C": [200, 300, 400], "forward": {"rev-vdW-DF2_zero_point_change_to_the_top_eV": -0.2, "rev-vdW-DF2_prefactor_over_the_top_at_300_°C_per_s": "7.9e+12", "log10_rate_constant_per_s": {"rev-vdW-DF2": [4.8, 6.2, 7.3], "r²SCAN+rVV10": [4.7, 6.2, 7.2], "optB88-vdW": [4.9, 6.4, 7.4], "RPBE": [5.2, 6.6, 7.6], "range": [0.5, 0.4, 0.4], "range_without_RPBE": [0.2, 0.2, 0.2]}}, "from_the_gas": {"about": "Of an ideal gas that is trapped at every collision, and then either leaves or takes this step, on 15 sites a nm².", "collisions_per_site_and_s_at_10_Pa": [5600.0, 5100.0, 4700.0], "log10_chance_per_collision": {"rev-vdW-DF2": [0.0, 0.0, 0.0], "r²SCAN+rVV10": [0.0, 0.0, 0.0], "optB88-vdW": [0.0, 0.0, 0.0], "RPBE": [-7.6, -7.0, -6.6], "range": [7.6, 7.0, 6.6], "range_without_RPBE": [0.0, 0.0, 0.0]}}}, "in_rev-vdW-DF2": {"apart": {"Cu(P(CH3)3)(Cp)*": "Cu to 4 Al; C to 1 Al"}, "along_the_path": {"before": {"eV_against_the_top_on_the_structures_mesh": -0.58, "parting_C15–H16_Å": 1.12, "bonded": "Cu to 4 Al; C to 1 Al"}, "top": {"eV_against_the_top_on_the_structures_mesh": 0.0, "parting_C15–H16_Å": 1.63, "bonded": "Cu to 4 Al; C to 1 Al; H to 2 Al"}, "after": {"eV_against_the_top_on_the_structures_mesh": -0.54, "parting_C15–H16_Å": 2.57, "bonded": "Cu to 4 Al; C to 1 Al; H to 2 Al"}}, "at_the_top": {"bonds_to_the_slab_Å": {"Cu1–Al(l)": [2.41, 2.46, 2.55, 2.57], "C15–Al(l)": [2.03], "H16–Al(l)": [1.87, 1.93]}, "own_bonds_Å": {"Cu1–P6": 2.23, "C2–P6": 1.83, "P6–C7": 1.83, "P6–C11": 1.83, "Cu1–C15": 2.17, "C15–C17": 1.46, "C17–C19": 1.38, "C19–C21": 1.44, "C15–C23": 1.46, "C21–C23": 1.38}, "bader_charge_e": "not given, as its basins were doubtful", "work_function_eV": {"the_layer_alone": 4.29, "with_it": 3.85}, "wavenumbers_cm-1": "969i 35 37 40 46 73 106 109 121 124 159 165 187 194 211 217 218 225 242 246 266 336 561 591 620 649 702 706 716 717 773 809 826 828 830 840 866 935 938 939 975 1000 1027 1052 1114 1121 1264 1265 1267 1287 1353 1383 1393 1399 1406 1409 1411 1425 1474 2932 2934 2937 3015 3019 3019 3022 3032 3034 3085 3092 3105 3117", "structure_Å": "Cu1 0.00 0.00 4.14; C2 -2.85 0.87 5.90; H3 -3.42 0.16 5.30; H4 -3.32 0.98 6.89; H5 -2.86 1.84 5.39; P6 -1.12 0.29 6.06; C7 -0.36 1.48 7.21; H8 -0.33 2.48 6.74; H9 0.67 1.17 7.41; H10 -0.93 1.54 8.15; C11 -1.28 -1.23 7.07; H12 -1.83 -1.99 6.50; H13 -1.81 -1.02 8.01; H14 -0.27 -1.62 7.28; C15 2.05 -0.61 4.53; H16 3.29 -0.96 3.54; C17 2.71 0.42 5.33; H18 2.92 1.44 4.99; C19 3.06 -0.13 6.55; H20 3.58 0.39 7.36; C21 2.64 -1.50 6.57; H22 2.78 -2.19 7.41; C23 2.03 -1.80 5.37; H24 1.63 -2.77 5.07; Al(l) -0.98 -2.03 2.90; Al(l) 1.69 -0.56 2.53; Al(l) -1.26 0.46 2.08; Al(l) 0.44 2.24 3.01; Al(l) 4.55 -1.26 2.20"}}, "doubts": ["Some of these results are doubtful; see the notes after them."], "notes_on_the_results": {"doubts": ["In rev-vdW-DF2 3 of 4 starts of Cu(P(CH3)3)(Cp)* didn't stay as they were. The lowest of those became Cu(P(CH3)3)* + (Cp)*, 0.23 eV below the given state, which may be short-lived."]}, "run_times": ["a search for a fragment's layers with the learned potential PET-MAD (140 atoms): 4,751 s on 16 vCPUs (AMD EPYC).", "anneals by molecular dynamics, and relaxations with a learned potential, and not DFT (139 atoms): 157 s on one shared H100.", "relaxations with a learned potential, and not DFT (139 atoms): 3 s on one shared H100.", "rev-vdW-DF2 relaxation of a slab in our DFT code, 4 runs (139 atoms): 76 to 296 s each on 16 vCPUs (AMD EPYC, Intel Xeon).", "rev-vdW-DF2 single point on a slab in our DFT code, with a search for lower electronic states, 3 runs (139 to 163 atoms): 48 to 547 s each on 16 vCPUs (AMD EPYC, Intel Xeon).", "a search for a fragment's poses with the learned potential PET-MAD (163 atoms): 3,110 s on 16 vCPUs (Intel Xeon).", "a search for a step's saddles with the learned potential PET-MAD, 2 runs (163 atoms): 3,060 to 3,552 s each on 16 vCPUs (AMD EPYC, Intel Xeon).", "rev-vdW-DF2 search for a saddle and its ends in our DFT code, with the learned potential PET-MAD choosing the steps, 3 runs (163 atoms): 1,282 to 23,463 s each on 16 vCPUs (AMD EPYC, Intel Xeon).", "a run of our DFT code that needed more memory (139 atoms): 433 s on 16 vCPUs (Intel Xeon).", "rev-vdW-DF2 single point on a slab in our DFT code, with a search for lower electronic states (139 atoms): 211 s on 32 vCPUs (Intel Xeon).", "r²SCAN+rVV10 single point on a slab in our DFT code, with a search for lower electronic states, 2 runs (139 to 163 atoms): 388 to 478 s each on 16 vCPUs (Intel Xeon).", "optB88-vdW single point on a slab in our DFT code, with a search for lower electronic states, 2 runs (139 to 163 atoms): 80 to 220 s each on 16 vCPUs (AMD EPYC, Intel Xeon).", "RPBE single point on a slab in our DFT code, with a search for lower electronic states, 2 runs (139 to 163 atoms): 175 to 186 s each on 16 vCPUs (Intel Xeon).", "rev-vdW-DF2 force constants of an adsorbate by finite differences in our DFT code, 4 runs (163 atoms): 1,053 to 2,386 s each on 16 vCPUs (AMD EPYC, Intel Xeon)."]}